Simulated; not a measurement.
{"formula": "Tl2ScNpSe4", "space_group": "P2/m", "property": "magnetic ground state among collinear orders", "method": {"name": "r²SCAN+rVV10", "program": "dft", "known_error": "On compounds of Ce, Yb and the actinides in our tests, it told rightly whether a magnet has a net moment or is an antiferromagnet in 29 of 41, and gave moments to 30 of 43 that have no magnetic order."}, "notes": ["The moments are spins alone, and a site's is that within a sphere whose radius is about 0.4 of its atom's shortest bond.", "The values with spin–orbit coupling rest on a further run, with no atom moved and the spins started along c. All the others leave it out. A small change in an actinide's spin doesn't show that the coupling matters little.", "A partly filled 5f shell has several states in r²SCAN, and a calculation can end in one that is up to 0.1 eV per atom above the lowest, with another gap and another ranking of the magnetic orders.", "The moments on neptunium are the spins alone, without the orbital moment, which opposes the spin and is usually as large or larger. The real moments on neptunium, and their order, may be quite different, or they may vanish.", "r²SCAN puts the filled 5f levels of neptunium too high and the empty ones too low, so the real gap may be much wider than r²SCAN's.", "With spin–orbit coupling a gap in r²SCAN+rVV10 is usually too narrow, so it needn't be nearer the real one than the gap without."], "caution": "Some of these results are doubtful; see the notes after them.", "structure": {"cell": {"a": 7.099, "b": 4.092, "c": 8.027, "beta": 106.97}, "sites": [["Tl", "1a", 0, 0, 0], ["Tl", "1e", 0.5, 0.5, 0], ["Sc", "1f", 0, 0.5, 0.5], ["Np", "1g", 0.5, 0, 0.5], ["Se", "2m", 0.2172, 0, 0.6994], ["Se", "2n", 0.2475, 0.5, 0.293]], "relaxed_in": "r²SCAN+rVV10", "starting_structure": "a calculated one from the Alexandria database"}, "values": {"magnetic_order": "antiferromagnetic", "kind_of_order_is_decided_in_this_method": false, "net_moment_μB_per_formula_unit": 0.0, "site_moments_μB": {"Sc": [0.03, -0.03], "Np": [3.68, -3.68]}, "with_spin_orbit": {"sizes_of_spin_moments_μB": {"Np": 3.52}}, "without_it_on_the_same_k_points": {"sizes_of_spin_moments_μB": {"Np": 3.68}}, "list_of_orders": [{"order": "the ground state's order (spins opposed in none of the Np–Np pairs at 4.09 Å, none at 7.10 Å and all at 8.03 Å)", "energy_meV_per_magnetic_atom": -0.3}, {"order": "parallel spins", "energy_meV_per_magnetic_atom": 0}, {"order": "spins opposed in none of the Np–Np pairs at 4.09 Å, half at 7.10 Å and none at 8.03 Å", "energy_meV_per_magnetic_atom": 0.4}, {"order": "spins opposed in none of the Np–Np pairs at 4.09 Å, all at 7.10 Å and all at 8.03 Å", "energy_meV_per_magnetic_atom": 0.4}, {"order": "spins opposed in all of the Np–Np pairs at 4.09 Å, all at 7.10 Å and none at 8.03 Å", "energy_meV_per_magnetic_atom": 4.1}]}, "ground_state": {"method": "r²SCAN+rVV10", "program": "dft", "energy_above_hull_meV_per_atom": 20}, "notes_on_the_results": {"notes": ["By their coarse meshes of k-points, the list's energies can be several meV off.", "The magnetic order is undecided, since the lowest states are too close to rank with confidence. One of them has a net moment of 4.0 μB per formula unit, and the values are for another. Spins are parallel out to 7.10 Å, and opposed in all of the Np–Np pairs at 8.03 Å and in none at 8.19 Å. The spins form alternating (001) layers, 7.7 Å apart.", "This is the lowest state found from 11 collinear starts. The list's distances and energies, per Np, are from rougher runs with fewer k-points, on the structure relaxed from parallel spins. With the full k-points, and relaxed only where that promised a gain, this state lies 0.4 meV per Np below parallel spins. Relaxing this order promised next to no gain, so its structure is the one to which the parallel start relaxed. The gap depends on the order: in r²SCAN+rVV10 and on the same k-points, another state, with a net moment of 4.0 μB per formula unit, has a gap that is 0.06 eV narrower. In the rougher runs, an opposed order at +2.2 meV per Np has a gap in r²SCAN+rVV10 that is 0.34 eV wider than parallel spins'. The list leaves out further states, from +0.5 up.", "A run with spin–orbit coupling can settle in several states, so it was started both afresh and from the saved density of a run without the coupling. The start from the density gives the values with the coupling, since it ended 149 meV per Np atom below the fresh start, which had no gap, or one under 0.05 eV. These starts can't rule out a still lower state. Each run that read the density was on the DFT code, and its time includes a repeat of the run that saved it."]}}